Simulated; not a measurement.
{"series": "Core levels after a step on several surfaces: first MgCp₂ binds at X–H and loses Cp as CpH; and in this step the grafted group loses Cp as CpH to another X–H", "what_changes": "the surface", "about": "These values are gathered from the members' own records, and the series may have further members that aren't given here. A pair of members is compared in the methods that have both. The methods disagree on it if two put it in opposite orders, each by more than any stated margin, and it's otherwise too close to tell if one is within that margin. Signs are counted likewise. A percentage is null where the mean size is within the margin. Agreement between methods doesn't show that they're right.", "quantities": [{"quantity": "Mg 2p3/2 binding energy from the clean face's vacuum level, in eV", "methods_and_checks": ["Plane-wave PAW DFT in VASP 6.6.1, as the difference of total energies with and without a core hole, corrected on a surface for the hole's periodic images. Each functional takes the same structure, which r²SCAN+rVV10 in our DFT code relaxed, mostly from a learned potential's proposal. Each element's binding energies are tied to one measured line, so the functionals' agreement on their size shows little, and it's their changes between members that test them. The runs have a frozen core, and on our test molecules r²SCAN's 2p shifts of Al, Si, P and S were on average 6 to 7% larger than all-electron PySCF's, by up to 0.6 eV, and some metals' were off by as large a share or more. A small shift whose initial- and final-state parts nearly cancel can be off by a larger one. A member with unlike atoms of an element gives the sort that its note names. Unless the quantity names an element, that atom can be of another element from one member to the next, as the one that binds comes first. Outside metals each face has its own zero, its vacuum level, so a change of binding energy between faces includes that of their potentials, and spectra wouldn't show it as it stands. Members can differ in their site and coverage, and their own records have the known errors."], "members": [{"member": "amorphous InGaZnO₄ with 6.9 OH per nm²", "note": "2p3/2 of Mg, bonded to 5 O of the surface; its own record has a doubt; its sort is unchecked against measurements", "r²SCAN": 55.17, "HSE06": 55.33, "PBEsol": 54.94}, {"member": "amorphous SiO₂ with 4.1 OH per nm²", "note": "2p3/2 of Mg, bonded to 3 O of the surface; its sort is unchecked against measurements", "r²SCAN": 57.83, "HSE06": 57.99, "PBEsol": 57.67}, {"member": "hydroxylated MgO(111), with 13.1 bridging OH per nm²", "note": "2p3/2 of Mg, bonded to 3 O of the surface; its sort is unchecked against measurements", "r²SCAN": 53.22, "HSE06": 53.37, "PBEsol": 53.02}, {"member": "hydroxylated α-Al₂O₃(0001), with 15.3 bridging OH per nm²", "note": "2p3/2 of Mg, bonded to 3 O of the surface; its sort is unchecked against measurements", "r²SCAN": 53.96, "HSE06": 54.07, "PBEsol": 53.84}], "agreement": {"margin": 0.1, "all methods": {"on_each_member's_sign": {"agree": 4, "disagree": 0}, "on_each_pair's_order": {"agree": 6, "disagree": 0}}, "HSE06 against r²SCAN": {"on_each_member's_sign": {"agree": 4, "disagree": 0}, "on_each_pair's_order": {"agree": 6, "disagree": 0}, "mean_difference": 0.145, "mean_absolute_difference_as_percent_of_the_mean_size": 0.3, "mean_absolute_difference_in_changes_between_members_as_percent_of_their_mean_size": 1.1}, "PBEsol against r²SCAN": {"on_each_member's_sign": {"agree": 4, "disagree": 0}, "on_each_pair's_order": {"agree": 6, "disagree": 0}, "mean_difference": -0.177, "mean_absolute_difference_as_percent_of_the_mean_size": 0.3, "mean_absolute_difference_in_changes_between_members_as_percent_of_their_mean_size": 2.5}}}, {"quantity": "shift from the substrate's own line, of a surface atom that the species has changed, in eV", "methods_and_checks": ["Plane-wave PAW DFT in VASP 6.6.1, as the difference of total energies with and without a core hole, corrected on a surface for the hole's periodic images. Each functional takes the same structure, which r²SCAN+rVV10 in our DFT code relaxed, mostly from a learned potential's proposal. Each element's binding energies are tied to one measured line, so the functionals' agreement on their size shows little, and it's their changes between members that test them. The runs have a frozen core, and on our test molecules r²SCAN's 2p shifts of Al, Si, P and S were on average 6 to 7% larger than all-electron PySCF's, by up to 0.6 eV, and some metals' were off by as large a share or more. A small shift whose initial- and final-state parts nearly cancel can be off by a larger one. A member with unlike atoms of an element gives the sort that its note names. Unless the quantity names an element, that atom can be of another element from one member to the next, as the one that binds comes first. Outside metals each face has its own zero, its vacuum level, so a change of binding energy between faces includes that of their potentials, and spectra wouldn't show it as it stands. Members can differ in their site and coverage, and their own records have the known errors."], "members": [{"member": "amorphous InGaZnO₄ with 6.9 OH per nm²", "note": "1s of surface O bonded to H and 2 Zn, and to Mg of the species; its own record has a doubt; its sort is unchecked against measurements", "r²SCAN": 2.65, "HSE06": 2.65, "PBEsol": 2.54}, {"member": "amorphous SiO₂ with 4.1 OH per nm²", "note": "1s of surface O bonded to Si, and to Mg of the species; its sort is unchecked against measurements", "r²SCAN": -1.6, "HSE06": -1.59, "PBEsol": -1.5}, {"member": "hydroxylated MgO(111), with 13.1 bridging OH per nm²", "note": "1s of surface O bonded to 3 Mg, and to Mg of the species; its sort is unchecked against measurements", "r²SCAN": -0.57, "HSE06": -0.53, "PBEsol": -0.56}, {"member": "hydroxylated α-Al₂O₃(0001), with 15.3 bridging OH per nm²", "note": "1s of surface O bonded to 2 Al, and to Mg of the species; its sort is unchecked against measurements", "r²SCAN": -0.86, "HSE06": -0.85, "PBEsol": -0.82}], "agreement": {"margin": 0.1, "all methods": {"on_each_member's_sign": {"agree": 4, "disagree": 0}, "on_each_pair's_order": {"agree": 6, "disagree": 0}}, "HSE06 against r²SCAN": {"on_each_member's_sign": {"agree": 4, "disagree": 0}, "on_each_pair's_order": {"agree": 6, "disagree": 0}, "mean_difference": 0.015, "mean_absolute_difference_as_percent_of_the_mean_size": 1.1, "mean_absolute_difference_in_changes_between_members_as_percent_of_their_mean_size": 0.9}, "PBEsol against r²SCAN": {"on_each_member's_sign": {"agree": 4, "disagree": 0}, "on_each_pair's_order": {"agree": 6, "disagree": 0}, "mean_difference": 0.01, "mean_absolute_difference_as_percent_of_the_mean_size": 4.6, "mean_absolute_difference_in_changes_between_members_as_percent_of_their_mean_size": 5.1}}}]}